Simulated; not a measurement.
{"formula": "MgGeN2", "space_group": "Cm", "property": "point defect", "of": {"defect": "Mg vacancy", "site": ["Mg", "2a", 0.2491, 0, 0.7536]}, "method": {"name": "r²SCAN supercell at one k-point, searched from several starting structures in PBEsol, corrected for its size, and set against HSE06's band edges", "program": "VASP 6.6.1, with our DFT code for the band edges and the permittivity, and pydefect 0.10.1 for the correction", "known_error": "This sort of defect wasn't checked systematically, but donors' levels deeper than 0.1 eV were 0.4 eV from measured ones on average, and anion vacancies' 0.6 eV, and localised holes were up to 0.8 eV too deep; formation energies were 0.5 eV off for Schottky and Frenkel pairs, nearly all in halides, and a like calculation of neutral oxygen vacancies was 0.8 eV off."}, "notes": ["The remaining notes are on the crystal's structure and ground state.", "The gap in r²SCAN is typically 20 to 30% too narrow, by our tests."], "caution": "Some of these results are doubtful; see the notes after them.", "structure": {"cell": {"a": 10.547, "b": 3.149, "c": 5.738, "beta": 98.56}, "sites": [["Mg", "2a", 0, 0, 0], ["Mg", "2a", 0.2491, 0, 0.7536], ["Ge", "2a", 0.4955, 0, 0.5144], ["Ge", "2a", 0.7463, 0, 0.2661], ["N", "2a", 0.2004, 0, 0.0944], ["N", "2a", 0.4428, 0, 0.7956], ["N", "2a", 0.6728, 0, 0.5405], ["N", "2a", 0.9296, 0, 0.3325]], "relaxed_in": "r²SCAN", "starting_structure": "a calculated one from the Alexandria database"}, "values": {"host_band_gap_eV": 2.76, "stable_charges": [2, 0, -1, -2], "further_charges_may_be_stable": true, "transition_levels": [{"charges": "+2/0", "above_valence_band_eV": 0.21, "below_conduction_band_eV": 2.54}, {"charges": "0/-1", "above_valence_band_eV": null, "below_conduction_band_eV": null}, {"charges": "-1/-2", "above_valence_band_eV": 1.82, "below_conduction_band_eV": 0.94, "kind": "hole localised at the defect"}], "formation_energy_with_fermi_level_at_valence_band_top_eV": {"+2": 5.06, "+1": 5.51, "0": 5.48, "-1": 6.33, "-2": 8.15}, "formation_energy_with_fermi_level_in_mid_gap_eV": 4.95, "growth_for_these_energies": {"chemical_potentials_from_elements_at_0_K_eV": {"Mg": -1.03}, "in_equilibrium_with": ["elemental Ge", "solid Mg₃N₂ from the Materials Project"]}, "unpaired_electrons": {"+2": 0, "0": 2, "-1": 1, "-2": 0}, "capture_of_a_carrier": {"charge_before": -1, "captures": "electron", "zero_phonon_line_eV": 0.94, "relaxation_energy_eV": 0.58, "mean_phonon_energy_meV": 67, "huang_rhys_factor": 8.6, "classical_barrier_to_nonradiative_capture_eV": 0.05, "emission_peak_if_radiative_eV": null, "emission_width_at_300_K_eV": null}}, "ground_state": {"method": "r²SCAN", "program": "our DFT code", "energy_above_hull_meV_per_atom": 99, "magnetic_order": "none"}, "notes_on_the_results": {"notes": ["Charges from +2 to −2 were calculated, in a supercell of 80 atoms whose images lie 10.5 Å apart. There, at one mean-value k-point, away from Γ, VASP relaxed 28 defect structures with PBEsol, and then, with r²SCAN, the best at each charge that the defect held. A relaxation stops, often at its first step in the second functional, once it is predicted to gain under 4 meV more in the first or 8 meV in the second, and that gain is counted. One that runs out of steps may have up to 50 meV left. The size correction (after Kumagai and Oba) uses a static permittivity of 7.8 to 10.1 by axis. Of two sites it is on the one that is lowest at a charge of −2, by 0.24 eV in PBEsol. Its other charges were started only there, and on another site its levels may differ.", "Aligned by the mean electrostatic potential, HSE06's valence-band top lies 0.62 eV below r²SCAN's, and its conduction-band bottom 0.19 eV above r²SCAN's, whose gap is 1.94 eV with the supercell's settings. Unless it is said below, a deep level stays put while those edges move, so its depth changes by that edge's shift.", "The level (+2/0) takes more than one electron at once (negative U), and there the charge +1 lies 0.24 eV higher. The level (0/−1) isn't settled, since if the localised hole comes out too deep, it comes out too near the valence band. The crossing (0/−2) doesn't depend on that, and lies 1.33 eV above the valence-band top. At the level (−1/−2) the hole is localised on a single N (one with 1 Ge and 2 Mg neighbours). Its energy is taken from the orbital that it empties, in the distorted cell with that orbital filled, since r²SCAN would spread it out, and moves with the valence-band top from r²SCAN to HSE06.", "At a charge of −2, its 4 nearest N (at first 2.02 to 2.09 Å away) move about 0.1 Å outwards. At a charge of 0, with two unpaired electrons and 76% of the atoms' spin on three N, its 4 nearest N (at first 2.02 to 2.09 Å away) move by up to 0.3 Å outwards. At a charge of +2, one N atom nearby moves 2.4 Å, into the empty site, and then has 2 N at 1.28 to 1.41 Å. At a charge of −1 the defect has the localised hole. 72% of its orbital is on one N. The N's bond to Ge, of 1.74 Å, lengthens by 0.07 Å, and its 2 bonds to Mg, of 1.93 Å, lengthen by 0.06 Å.", "By these energies the crystal can't form from N₂ at 1000 K and 1 bar (−1.03 eV for N), so the growth that needs the least of that gas is taken, whether or not it is the best.", "At a charge of −1 the defect can capture an electron from the conduction-band bottom, which frees 0.94 eV. The atoms then move, by 1.4 amu^½ Å in mass-weighted distance, and give 0.58 eV to phonons, so the emission peaks at 0.35 eV. Of that relaxation, 0.17 eV is the correction for the cell's size, mostly for the ions' polarisation beyond it. The motion and its forces are only those within the cell. By the forces that set off that motion, the phonons' mean energy is 67 meV, and so the Huang–Rhys factor is 8.6. That makes the band 0.47 eV wide at half its height in the cold, and 0.50 eV at 300 K. The two states' parabolas cross 0.05 eV up, which is the classical barrier to capture without light. Any error in HSE06's gap passes into these energies. Stiff modes rule the phonons' mean energy, so the Huang–Rhys factor is a lower bound. By these energies so much of what the capture frees goes to phonons that it would hardly give light, so its peak and width are only for information. In our tests in GaN, this method's emission peaks were 0.15 to 0.9 eV too low.", "At a charge of 0 or above, the vacancy's holes can bond the anions around it in many ways. So further starting structures brought those anions together, or moved one towards the empty site. The most promising new structures, if any, were also relaxed in r²SCAN, and count where it finds them clearly lower. A still lower one isn't ruled out. That near the valence-band top, and at so high a charge, (+2/0) may not lie in the gap at all, given the error of the correction for the cell's size.", "With the Fermi level at the valence-band top, Ge on Mg's site and a distant vacancy of Ge together cost 0.9 eV less, so there this vacancy may turn into such a pair. By this method a hole also traps itself in the perfect crystal, by 0.17 eV, so no more than the rest of its depth binds it to the defect.", "These numbers aren't settled, and are only for information. Counted from the valence-band top, the runs put the level (0/−1) at 0.84 eV.", "The level (+2/0) lies inside r²SCAN's own valence band, and would leave the gap if it moved with that edge to HSE06's. By this method, the last hole at a charge of +2 is bound hardly more deeply, if at all, than one that traps itself in the perfect crystal, which gains 0.17 eV with its self-interaction avoided. So it may belong or pass to the host, and that charge may not be stable. Each charge's spin was chosen at a k-point that splits degenerate levels, and in PBEsol unless another came close there, so a higher one may be the true one. Only the nearest neighbours are listed, so longer bonds may be left out. HSE06 often makes so wide a gap too narrow, by a few tenths of an eV or, in the widest, by over 2 eV, so levels may lie further from one edge or both than is given, and one just inside the true gap may be missed. The edges' error also passes into the formation energies of charged states, and of those with a shallow or localised carrier.", "The remaining notes are on the crystal's structure and ground state.", "The crystal lies 99 meV per atom above another structure of this formula, one from the Materials Project in space group Pna2_1."]}, "run_times": {"this_property": ["Our DFT code, r²SCAN single point (8 atoms, 96 k-points): 9 s on 4 vCPUs (Intel Xeon).", "Our DFT code, HSE06 single point with band energies (8 atoms, 96 k-points, bands at 2 k-points): 14 min on 16 vCPUs (Intel Xeon).", "Our DFT code, r²SCAN single point with band energies (8 atoms, 225 k-points, bands at 4 k-points): 12 s on 4 vCPUs (Intel Xeon).", "Our DFT code, r²SCAN DFPT Γ-point phonons, permittivity and Born charges with their ground state (8 atoms, 160 k-points, further k-points of its own for the field's response): 42 s on 16 vCPUs (Intel Xeon).", "pydefect, finite-size charge corrections, 28 runs: 1 to 3 s each on 4 vCPUs, summing to 58 s.", "Its runs, timed or not, include those on the perfect crystal, and any on an element, but not those behind its hull of competing phases."]}}